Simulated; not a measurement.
{"material": "amorphous Hf₀.₆P₀.₄O₁.₆N₀.₄ on 4H-SiC", "family": "amorphous insulators on GaN and silicon carbide", "design": {"channel": "4H-SiC", "host": "Hf", "guest": "P", "share": 0.4, "nitrogen": 0.2}, "what": "one cell of amorphous Hf₀.₆P₀.₄O₁.₆N₀.₄", "formula": "Hf21N14O56P14", "method": "Quenched from the melt with the learned potential PET-MAD, which also gave the vibrations, and relaxed with its cell in r²SCAN (our DFT code). The gap with vibrations is from one snapshot, so its difference from the gap at rest is noisy. A gap is at Γ. It passes over one filled level for every 20 anions, and up to as many empty ones that are spread over fewer than ten atoms. The optical permittivity is from r²SCAN in VASP.", "check_against_measurements": {"summary": "Barriers for holes were compared with 18 photoemission values from three groups, mostly of simple oxides on GaN. A change of insulator within one group's values was 0.63 eV off, against 1.03 eV for predicting no change, but among the metal oxides alone it was hardly better than predicting no change. Barriers for electrons failed the same check (1.6 eV off, no better than no change), and oxynitrides, the interface's own dipole and the other properties are unchecked.", "properties": {"barrier for holes": {"bar": "missed, with an error in a change of 0.63 eV, where 0.5 was allowed and predicting no change gives 1.03", "least_change_taken_as_resolved": "0.65 eV"}}, "failed": {"barrier for electrons": "an error in a change of 1.63 eV, against a bar of 0.50 and 1.60 for predicting no change"}}, "known_limit": "Against 12 measured cases on GaN and SiC, ten of this method's conduction edges were within about 0.8 eV, as often high as low. MgO's was about 3 eV too low, and that of an oxide of Al and Ti 1.5 eV too high. So a change in the barrier for electrons between insulators was no better than predicting none.", "caveats": ["By our own rule, a cell is partly crystallised if its cations' strongest Bragg peak is over half a perfect crystal's. Glassy ones have 0.15 to 0.4 of it, and some lie between.", "The hybrid's gaps of these glasses can miss those of real films by about 2 eV either way. Silica's is 9.9 eV against a measured 8.9 (Afanas'ev and Stesmans, 2000), and MgO's barriers on GaN are 2.3 eV for holes and 0.1 for electrons, against a measured 1.2 and 2.8 (Supardan and colleagues, 2019)."], "quench_ps": 14.1, "partly_crystallised": false, "density_g_cm3": 5.595, "optical_permittivity_zz": 3.225, "gap_ev": {"r2scan": 4.358, "hse06": 5.376, "dielectric_dependent_pbe0": 6.687, "dielectric_dependent_pbe0_with_vibrations": 6.363}, "cations": {"Hf": {"anions_around": 5.952, "median_bond_angstrom": 2.105}, "P": {"anions_around": 4.0, "median_bond_angstrom": 1.564}}, "largest_force_left_ev_angstrom": 0.054, "structure_from_learned_potential": {"lattice_angstrom": [[11.598, 0.0, 0.0], [0.0, 11.598, 0.0], [0.0, 0.0, 11.598]], "sites_fractional": [["O", 0.4118, 0.8244, 0.7631], ["Hf", 0.258, 0.9069, 0.3907], ["P", 0.1093, 0.5267, 0.0495], ["O", 0.3131, 0.0962, 0.4697], ["Hf", 0.4036, 0.3876, 0.3094], ["Hf", 0.0291, 0.0754, 0.3662], ["N", 0.8503, 0.2696, 0.9892], ["O", 0.4715, 0.4571, 0.4493], ["O", 0.5954, 0.8974, 0.8498], ["N", 0.1446, 0.2162, 0.839], ["O", 0.4666, 0.7345, 0.2613], ["O", 0.658, 0.4176, 0.0446], ["O", 0.671, 0.1502, 0.5102], ["P", 0.6001, 0.2127, 0.255], ["O", 0.129, 0.2094, 0.4405], ["P", 0.9332, 0.9268, 0.8609], ["Hf", 0.408, 0.5286, 0.6002], ["P", 0.2226, 0.174, 0.5256], ["Hf", 0.7444, 0.8242, 0.4722], ["Hf", 0.1237, 0.7875, 0.0437], ["O", 0.0323, 0.8862, 0.9382], ["O", 0.267, 0.8581, 0.5661], ["O", 0.8393, 0.4907, 0.9554], ["N", 0.2362, 0.5953, 0.0697], ["N", 0.3941, 0.0387, 0.1381], ["Hf", 0.3184, 0.6623, 0.2282], ["P", 0.3012, 0.6308, 0.9445], ["O", 0.4861, 0.2222, 0.5879], ["O", 0.6901, 0.6846, 0.4086], ["P", 0.5167, 0.0712, 0.0725], ["N", 0.3479, 0.1805, 0.7641], ["O", 0.4274, 0.9188, 0.4266], ["O", 0.1781, 0.0344, 0.2843], ["O", 0.0615, 0.7721, 0.6807], ["O", 0.383, 0.8999, 0.9661], ["P", 0.7402, 0.0947, 0.4142], ["O", 0.9292, 0.0246, 0.2183], ["Hf", 0.2349, 0.1576, 0.1329], ["P", 0.9582, 0.7052, 0.6309], ["O", 0.9138, 0.6238, 0.7247], ["O", 0.2172, 0.7321, 0.3609], ["O", 0.502, 0.1819, 0.3418], ["N", 0.2743, 0.8241, 0.1474], ["P", 0.2164, 0.13, 0.7623], ["Hf", 0.1046, 0.3589, 0.2909], ["O", 0.8651, 0.0682, 0.4459], ["O", 0.4777, 0.6479, 0.6928], ["O", 0.2527, 0.5011, 0.3276], ["O", 0.6003, 0.9669, 0.0834], ["Hf", 0.279, 0.348, 0.8777], ["O", 0.6693, 0.5551, 0.2226], ["O", 0.8704, 0.8533, 0.335], ["O", 0.6152, 0.8358, 0.579], ["O", 0.0576, 0.4469, 0.4207], ["O", 0.0306, 0.6324, 0.0202], ["Hf", 0.8067, 0.6418, 0.866], ["O", 0.8153, 0.8656, 0.1233], ["Hf", 0.7158, 0.8954, 0.9778], ["P", 0.7949, 0.3888, 0.0268], ["O", 0.2644, 0.2813, 0.2615], ["O", 0.4281, 0.6637, 0.9639], ["O", 0.4393, 0.67, 0.4818], ["Hf", 0.1507, 0.5853, 0.4532], ["O", 0.2433, 0.5548, 0.5861], ["N", 0.4023, 0.3896, 0.7253], ["N", 0.8099, 0.3815, 0.1701], ["O", 0.0004, 0.6433, 0.5231], ["O", 0.2059, 0.9995, 0.0452], ["O", 0.6698, 0.9786, 0.4008], ["O", 0.4992, 0.0962, 0.9429], ["Hf", 0.5048, 0.0681, 0.4913], ["P", 0.3943, 0.2704, 0.6652], ["Hf", 0.8794, 0.2034, 0.1702], ["O", 0.851, 0.8195, 0.8485], ["O", 0.6721, 0.6198, 0.7815], ["N", 0.1612, 0.1156, 0.6342], ["O", 0.4676, 0.9997, 0.6433], ["O", 0.3099, 0.268, 0.0211], ["N", 0.1151, 0.4263, 0.9557], ["N", 0.5738, 0.1811, 0.127], ["O", 0.6854, 0.7269, 0.969], ["O", 0.439, 0.5235, 0.2215], ["O", 0.9822, 0.9764, 0.7506], ["Hf", 0.1312, 0.9261, 0.6478], ["Hf", 0.439, 0.9864, 0.8163], ["Hf", 0.5469, 0.6183, 0.3496], ["P", 0.6772, 0.4319, 0.1863], ["N", 0.73, 0.165, 0.292], ["O", 0.0199, 0.8306, 0.1817], ["O", 0.0711, 0.4795, 0.168], ["O", 0.8513, 0.0094, 0.9257], ["N", 0.062, 0.2136, 0.1105], ["O", 0.2842, 0.2866, 0.5683], ["Hf", 0.0272, 0.276, 0.9548], ["Hf", 0.4475, 0.8112, 0.59], ["N", 0.5929, 0.3535, 0.2615], ["O", 0.2251, 0.7305, 0.9033], ["Hf", 0.5415, 0.7231, 0.8403], ["O", 0.2333, 0.9992, 0.7931], ["P", 0.3209, 0.9337, 0.0764], ["P", 0.9053, 0.8875, 0.2143], ["O", 0.8646, 0.7911, 0.5932], ["O", 0.0934, 0.9558, 0.4772], ["O", 0.3006, 0.5256, 0.8668], ["O", 0.9695, 0.2399, 0.3107]]}, "structure_after_r2scan": {"lattice_angstrom": [[11.514, 0.165, 0.149], [0.165, 11.467, 0.332], [0.149, 0.332, 11.869]], "sites_fractional": [["O", 0.423, 0.8285, 0.7692], ["Hf", 0.2636, 0.9094, 0.4091], ["P", 0.1082, 0.5268, 0.0472], ["O", 0.3105, 0.1001, 0.4783], ["Hf", 0.4032, 0.3923, 0.3089], ["Hf", 0.0324, 0.075, 0.3685], ["N", 0.8419, 0.2592, 0.9955], ["O", 0.4702, 0.4621, 0.4431], ["O", 0.6028, 0.8919, 0.8565], ["N", 0.1402, 0.2236, 0.8365], ["O", 0.4561, 0.7433, 0.2689], ["O", 0.6601, 0.4315, 0.0442], ["O", 0.668, 0.1572, 0.4968], ["P", 0.5953, 0.2084, 0.2449], ["O", 0.1252, 0.2129, 0.4415], ["P", 0.9259, 0.9267, 0.8584], ["Hf", 0.4149, 0.5318, 0.5996], ["P", 0.2155, 0.1785, 0.5299], ["Hf", 0.7464, 0.8169, 0.4743], ["Hf", 0.1214, 0.7871, 0.0341], ["O", 0.0292, 0.8971, 0.9349], ["O", 0.2708, 0.8581, 0.5794], ["O", 0.8532, 0.4769, 0.9519], ["N", 0.2327, 0.5942, 0.0695], ["N", 0.3893, 0.0367, 0.1274], ["Hf", 0.3156, 0.6701, 0.2252], ["P", 0.3045, 0.6288, 0.9478], ["O", 0.48, 0.2264, 0.5833], ["O", 0.6893, 0.6855, 0.4058], ["P", 0.5165, 0.0695, 0.0676], ["N", 0.3431, 0.17, 0.7588], ["O", 0.4331, 0.922, 0.4372], ["O", 0.1842, 0.0328, 0.2913], ["O", 0.0616, 0.7696, 0.685], ["O", 0.3711, 0.9171, 0.9532], ["P", 0.7378, 0.0935, 0.408], ["O", 0.9398, 0.0197, 0.2217], ["Hf", 0.2341, 0.1636, 0.1333], ["P", 0.9621, 0.704, 0.636], ["O", 0.9193, 0.616, 0.7281], ["O", 0.2227, 0.7406, 0.3652], ["O", 0.4957, 0.1811, 0.3346], ["N", 0.2733, 0.8182, 0.125], ["P", 0.2067, 0.1299, 0.7637], ["Hf", 0.1023, 0.3663, 0.2989], ["O", 0.8634, 0.0653, 0.4389], ["O", 0.4716, 0.6428, 0.7034], ["O", 0.249, 0.5064, 0.3247], ["O", 0.5968, 0.9587, 0.0834], ["Hf", 0.2782, 0.3485, 0.8753], ["O", 0.6693, 0.5553, 0.2257], ["O", 0.8765, 0.8447, 0.3366], ["O", 0.6241, 0.8203, 0.5895], ["O", 0.0555, 0.4539, 0.4232], ["O", 0.0258, 0.6346, 0.0148], ["Hf", 0.8135, 0.6349, 0.8688], ["O", 0.8181, 0.8725, 0.1304], ["Hf", 0.7162, 0.8822, 0.9869], ["P", 0.7932, 0.383, 0.0291], ["O", 0.2627, 0.2889, 0.2551], ["O", 0.4296, 0.6648, 0.9687], ["O", 0.4542, 0.6757, 0.4908], ["Hf", 0.1532, 0.5885, 0.4526], ["O", 0.2497, 0.5555, 0.5793], ["N", 0.3953, 0.3856, 0.7199], ["N", 0.8094, 0.3792, 0.1674], ["O", 0.0078, 0.6468, 0.5306], ["O", 0.1961, 0.01, 0.0491], ["O", 0.6683, 0.9763, 0.4101], ["O", 0.5091, 0.0977, 0.9389], ["Hf", 0.5035, 0.0744, 0.4914], ["P", 0.3858, 0.2687, 0.6621], ["Hf", 0.8863, 0.1975, 0.1662], ["O", 0.8575, 0.8106, 0.8565], ["O", 0.6796, 0.616, 0.7863], ["N", 0.1528, 0.1202, 0.6385], ["O", 0.481, 0.9989, 0.6425], ["O", 0.3141, 0.2652, 0.0155], ["N", 0.1182, 0.4307, 0.9549], ["N", 0.5688, 0.1775, 0.1224], ["O", 0.69, 0.7127, 0.9744], ["O", 0.4401, 0.5325, 0.2212], ["O", 0.9698, 0.9757, 0.7452], ["Hf", 0.1294, 0.9273, 0.6575], ["Hf", 0.455, 0.9907, 0.8152], ["Hf", 0.5464, 0.6225, 0.351], ["P", 0.6772, 0.4351, 0.1842], ["N", 0.7265, 0.1573, 0.282], ["O", 0.023, 0.8206, 0.1779], ["O", 0.0665, 0.4756, 0.1639], ["O", 0.8355, 0.0046, 0.9175], ["N", 0.0596, 0.2126, 0.0961], ["O", 0.2752, 0.2907, 0.5683], ["Hf", 0.0199, 0.2868, 0.9472], ["Hf", 0.4546, 0.8113, 0.5996], ["N", 0.5871, 0.3511, 0.2499], ["O", 0.2271, 0.7278, 0.8966], ["Hf", 0.5464, 0.7172, 0.8428], ["O", 0.213, 0.9973, 0.7977], ["P", 0.3131, 0.9403, 0.0665], ["P", 0.9112, 0.8834, 0.2168], ["O", 0.8653, 0.7901, 0.5967], ["O", 0.0959, 0.9607, 0.4887], ["O", 0.3169, 0.5208, 0.8794], ["O", 0.9764, 0.239, 0.3016]]}, "run_times": ["r²SCAN and HSE06 on the channel's crystal in our DFT code (8 atoms): 8 s on 16 vCPUs (Intel Xeon).", "melt, quench and vibrations of the glass with PET-MAD, 6 runs (105 atoms): 965 to 1,811 s each on 4 vCPUs (AMD EPYC, Intel Xeon).", "r²SCAN relaxation of the glass in our DFT code, 6 runs (105 atoms): 130 to 598 s each on 16 vCPUs (AMD EPYC, Intel Xeon).", "levels of the glass in our DFT code, once with HSE06 and twice with dielectric-dependent PBE0, 6 runs (105 atoms): 402 to 1,200 s each on 16 vCPUs (AMD EPYC, Intel Xeon).", "melt and quench of the insulator on the channel with PET-MAD, 10 runs (284 atoms): 793 to 1,548 s each on 16 vCPUs (AMD EPYC, Intel Xeon).", "r²SCAN relaxation of the stack in our DFT code, 10 runs (380 atoms): 249 to 449 s each on 16 vCPUs (AMD EPYC, Intel Xeon)."]}